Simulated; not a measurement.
{"formula": "La2Si2O7", "space_group": "C2/m", "property": "effective masses", "method": {"name": "r²SCAN without spin–orbit coupling or phonons, as the bare bands' conductivity masses, averaged over each edge's carriers at 300 K", "program": "The DFT code and BoltzTraP2 26.3.1", "known_error": "In our tests against HSE06 with spin–orbit coupling, r²SCAN's mean masses were 8% off for the electrons of 12 semiconductors and 13% off for the holes of nine, which were mostly too light."}, "notes": ["A carrier's mass is the harmonic mean over directions.", "The distance to the next band is the least at one k-point, among the states within 0.1 eV of the edge.", "Coordinates of k are in the reciprocal axes of the conventional cell.", "The remaining notes are on the crystal's structure and ground state.", "The gap in r²SCAN is typically 20 to 30% too narrow, by our tests."], "caution": "The crystal's structure or ground state is in some doubt; see the notes after the results.", "values": {"electron_mass_mₑ": 0.73, "electron_masses_by_direction_mₑ": {"at 10° from c": 0.57, "along b": 0.83, "at 10° from the normal to the bc plane": 0.88}, "electron_density_of_states_mass_mₑ": 0.72, "effective_density_of_conduction_states_at_300_K_per_cm3": 1.5e+19, "conduction_bottom_at": "Γ", "distance_to_the_next_conduction_band_eV": 0.32, "hole_mass_mₑ": 2.7, "hole_masses_by_direction_mₑ": {"along b": 1.6, "at 25° from the normal to the ab plane": 3.5, "at 25° from a": 5.4}, "hole_density_of_states_mass_mₑ": 3.7, "effective_density_of_valence_states_at_300_K_per_cm3": 1.8e+20, "valence_top_at": "zone-boundary point k = (0, 0, 0.5)", "distance_to_the_next_valence_band_eV": 0.1}, "structure": {"cell": {"a": 7.269, "b": 9.497, "c": 4.771, "beta": 100.81}, "sites": [["La", "4g", 0, 0.3029, 0], ["Si", "4i", 0.2116, 0, 0.4194], ["O", "2c", 0, 0, 0.5], ["O", "4i", 0.3647, 0, 0.7146], ["O", "8j", 0.2344, 0.1415, 0.2347]], "relaxed_in": "r²SCAN", "starting_structure": "a calculated one from the Alexandria database"}, "ground_state": {"method": "r²SCAN", "program": "dft", "energy_above_hull_meV_per_atom": 62, "magnetic_order": "none"}, "notes_on_the_results": {"notes": ["The remaining notes are on the crystal's structure and ground state.", "The crystal lies 62 meV per atom above another structure of this formula, in space group P4_1."]}, "run_times": {"this_property": ["r²SCAN single point with band energies (11 atoms, 75 k-points, bands at 97 k-points): 17 s on 4 vCPUs (AMD EPYC).", "r²SCAN single point with band energies, 4 runs (11 atoms, 75 k-points): from 5 s to 10 s (both of those: bands at 320 k-points) on 16 vCPUs (AMD EPYC), summing to 35 s.", "BoltzTraP2, band interpolation and Boltzmann transport (11 atoms, 6 bands, 607 irreducible k-points): 9 s on 4 vCPUs (AMD EPYC).", "Together these used 11 vCPU-minutes."]}}